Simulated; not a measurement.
{"formula": "LaPd3Au2", "space_group": "P6/mmm", "property": "electric field gradients and quadrupole couplings", "method": {"name": "r²SCAN", "program": "our DFT code", "known_error": "These runs use's own PAW data, which differ from the ground state's."}, "notes": ["The gradients are for atoms at rest. Vzz is the tensor's principal value of largest size. A coupling is the size of eQVzz/h, for the isotope's tabulated quadrupole moment Q (Stone, IAEA, INDC(NDS)-0833, 2021).", "Spin–orbit coupling is left out, which can move the gradients at and beside Au. In our tests it moved some heavy elements' by next to nothing, and Bi's in Bi₂Se₃ by over half."], "caution": "Some of these results are doubtful; see the notes after them.", "structure": {"cell": {"a": 5.497, "c": 4.465}, "sites": [["La", "1a", 0, 0, 0], ["Pd", "3g", 0.5, 0, 0.5], ["Au", "2c", "1/3", "2/3", 0]], "relaxed_in": "r²SCAN", "starting_structure": "a calculated one from the Alexandria database"}, "values": {"sites": {"La": {"Vzz_1e21_V_per_m2": 11.9, "asymmetry": 0.0, "isotope": "139La", "quadrupole_coupling_size_MHz": 59.4, "highest_NQR_line_MHz": 12.7}, "Pd": {"Vzz_1e21_V_per_m2": -8.79, "asymmetry": 0.83, "isotope": "105Pd", "quadrupole_coupling_size_MHz": 140, "highest_NQR_line_MHz": 38.1}, "Au": {"Vzz_1e21_V_per_m2": -30.3, "asymmetry": 0.0, "Vzz_axis": "along c", "isotope": "197Au", "quadrupole_coupling_size_MHz": 401, "highest_NQR_line_MHz": 201}}}, "ground_state": {"method": "r²SCAN", "program": "our DFT code", "energy_above_hull_meV_per_atom": 14, "magnetic_order": "none"}, "notes_on_the_results": {"notes": ["By Löwdin's projections in our DFT code, Au's d orbitals hold 9.64 electrons, and dxy + dx²−y² − (dxz + dyz)/2 − dz² is +0.02, with z along the axis of Vzz. These counts move charge from anions to cations, so they compare only between sites with like neighbours, and to about 0.03 electron. A positive imbalance makes Vzz more positive, but uneven p orbitals, which aren't counted, often outweigh it.", "The gradient at Pd is what is left of large parts that cancel. In our repeats of gradients over 0.3 × 10²¹ V/m² that passed our other checks, our DFT code's and VASP's sizes differed by over a quarter at 3 of 36 sites of Pd.", "The gradient at Au is less sure than the known error says. Those of linear gold(I) were 11 to 38% too small, and those of square-planar gold(III) up to 1.9 mm/s off, most of all where the measured one is near zero.", "At La and Pd, a coarser mesh of k-points may change the gradient by up to a quarter, or by 0.04 × 10²¹ V/m² where it is small.", "Where the asymmetry is near 1, Vzz's sign and axis say little."]}, "run_times": {"this_property": ["Our DFT code, r²SCAN single point with electric field gradients (6 atoms, 4,050 k-points): 99 s on 4 vCPUs (Intel Xeon).", "Our DFT code, r²SCAN single point with electric field gradients on a coarser k-mesh as a check (6 atoms, 2,016 k-points): 30 s on 4 vCPUs (Intel Xeon).", "Our DFT code, r²SCAN single point (6 atoms, 891 k-points): 11 s on 4 vCPUs (AMD EPYC).", "Together these used 9.3 vCPU-minutes."]}}